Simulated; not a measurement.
{"formula": "La3PdGa5O14", "space_group": "P321", "property": "Seebeck coefficient against doping and temperature", "of": {"carriers": "electrons"}, "method": {"name": "Boltzmann equation at a constant relaxation time, on HSE06's bands with spin–orbit coupling, as our own script fitted them to its levels and r²SCAN's", "program": "The DFT code and BoltzTraP2 26.3.1", "known_error": "In our only tests with gaps over 1 eV in r²SCAN, on three oxides and TiCoSb, whose gaps reach 2.2 eV, it fell short of all 14 measured coefficients, typically by a third."}, "notes": ["BoltzTraP2 interpolated the bands from 116 k-points that symmetry leaves distinct, and misses further points near the edges by about 2 meV.", "Each mass is that of one parabolic band with as many electrons and the same conductivity or Seebeck coefficient.", "While one sign of carrier conducts, the coefficient depends on how the relaxation time changes with energy, and not on its length. The second set of values has scattering in proportion to the density of states, which in doped crystals missed measurements by more, nearly always falling short, and sometimes had the wrong sign.", "Doping only moves the Fermi level in the static crystal's bands, which is crude at 10²¹ per cm³. Phonon drag and polarons are left out, and whether the crystal can be so doped or so heated isn't calculated.", "The remaining notes are on the crystal's structure and ground state.", "In our tests on compounds of Rh, Ir, Pd, Pt or Au with oxygen or a halogen, the gap in r²SCAN was typically 30 to 50% narrower than HSE06's, which may itself be too wide."], "caution": "Some of these results are doubtful; see the notes after them.", "structure": {"cell": {"a": 8.23, "c": 5.162}, "sites": [["La", "3e", 0.4221, 0, 0], ["Pd", "1a", 0, 0, 0], ["Ga", "2d", "1/3", "2/3", 0.4696], ["Ga", "3f", 0.7586, 0, 0.5], ["O", "2d", "1/3", "2/3", 0.8193], ["O", "6g", 0.0814, 0.2206, 0.7615], ["O", "6g", 0.1475, 0.6905, 0.305]], "relaxed_in": "r²SCAN", "starting_structure": "a guess, made by putting other elements into another crystal's structure, and relaxing or resizing it with learned potentials"}, "values": {"net_doping_per_cm3": [1e+18, 1e+19, 1e+20, 1e+21], "seebeck_coefficient_microvolt_per_K": {"300 K": [-746, -547, -349, -148], "600 K": [-789, -591, -392, -192], "900 K": [-808, -609, -411, -209]}, "seebeck_coefficient_with_scattering_by_density_of_states_microvolt_per_K": {"300 K": [-746, -548, -351, -166], "600 K": [-810, -612, -413, -215], "900 K": [-822, -624, -425, -223]}, "seebeck_coefficient_by_axis_microvolt_per_K": {"a": {"300 K": [-725, -526, -328, -132], "600 K": [-770, -572, -373, -173], "900 K": [-792, -593, -395, -193]}, "c": {"300 K": [-747, -549, -350, -150], "600 K": [-791, -592, -393, -193], "900 K": [-809, -610, -412, -210]}}, "conductivity_over_relaxation_time_1e18_per_ohm_m_s": {"300 K": [0.0047, 0.047, 0.47, 4.2], "600 K": [0.0036, 0.036, 0.36, 3.4], "900 K": [0.0031, 0.031, 0.3, 2.9]}, "conductivity_over_relaxation_time_by_axis_1e18_per_ohm_m_s": {"a": {"300 K": [0.00055, 0.0054, 0.053, 0.44], "600 K": [0.00036, 0.0036, 0.035, 0.32], "900 K": [0.00028, 0.0028, 0.028, 0.25]}, "c": {"300 K": [0.013, 0.13, 1.3, 12], "600 K": [0.01, 0.1, 1.0, 9.5], "900 K": [0.0086, 0.086, 0.86, 8.1]}}, "fermi_level_above_the_conduction_band_bottom_eV": {"300 K": [-0.18, -0.12, -0.06, 0.02], "600 K": [-0.39, -0.27, -0.15, -0.02], "900 K": [-0.62, -0.44, -0.26, -0.07]}, "conductivity_mass_in_electron_masses": {"300 K": [6.0, 6.0, 6.0, 6.7], "600 K": [7.8, 7.8, 7.8, 8.4], "900 K": [9.2, 9.2, 9.3, 9.8]}, "seebeck_mass_in_electron_masses": {"300 K": [7.1, 7.0, 7.0, 6.0], "600 K": [4.9, 4.9, 4.9, 4.5], "900 K": [3.8, 3.8, 3.8, 3.5]}, "highest_power_factor_over_relaxation_time_1e10_W_per_m_K2_s": {"300 K": 9.9, "600 K": 12, "900 K": 13}, "doping_at_that_power_factor_per_cm3": {"300 K": 7e+20, "600 K": 1e+21, "900 K": 1e+21}, "seebeck_coefficient_at_that_power_factor_microvolt_per_K": {"300 K": -185, "600 K": -192, "900 K": -209}, "gap_of_these_bands_eV": 3.58}, "ground_state": {"method": "r²SCAN", "program": "dft", "energy_above_hull_meV_per_atom": 0, "magnetic_order": "none"}, "notes_on_the_results": {"notes": ["The electrons are so heavy that they may hop rather than move in bands, which the calculation assumes.", "The bands are r²SCAN's, corrected by a fit to HSE06's own levels at 36 k-points. Near the edges the fit misses a point that is left out of it by about 5 meV, on average.", "The bands have a gap of 3.58 eV, against a gap of 2.23 eV in r²SCAN with spin–orbit coupling. HSE06 places f bands only roughly, so these results would be unreliable if the narrow f bands of La lay near a band edge, which this calculation doesn't tell.", "Within 0.3 eV of their bottom, the conduction bands have minima at a point near k = (0.33, 0.33, 0.29) (2 valleys, in one spin–orbit branch), at a point near k = (0.33, 0.33, 0.29) (2 valleys, in one spin–orbit branch, 0.03 eV higher), at A (one valley, in one spin–orbit branch, 0.14 eV higher), at A (one valley, in one spin–orbit branch, 0.18 eV higher) and further off at other points. Here k is in the reciprocal axes of the conventional cell. Valleys with a barrier of under 15 meV between them count as one. Where the coupling parts the spins, a valley that is named for a point may lie beside it.", "The values without an axis are for grains of all orientations side by side. It can conduct under 5% as well in the plane of a and b as it does at best, so the coefficient there is of little use.", "The highest power factor is sought among the dopings of 10¹⁷ to 10²¹ per cm³ that give the coefficient the carriers' own sign, and leave the Fermi level within 0.5 eV of the gap. At 600 and 900 K it is still rising at one of those limits."]}, "run_times": {"this_property": ["r²SCAN+SOC single point with band energies, 5 runs (23 atoms, 36 k-points): from 29 s (bands at 6 k-points) to 1.7 min (bands at 64 k-points) on 16 vCPUs (Intel Xeon), summing to 5.5 min.", "Gaussian-process model of a hybrid's correction to the bands, 3 runs: 1 to 2 s each on 4 vCPUs (Intel Xeon), summing to 4 s.", "HSE06+SOC single point with band energies, 4 runs (23 atoms, 16 k-points, light settings): from 5.3 min (bands at 6 k-points) to 8.8 min (bands at 9 k-points) on 32 vCPUs (Intel Xeon), summing to 26 min.", "BoltzTraP2, band interpolation and Boltzmann transport (23 atoms, 28 bands, 116 irreducible k-points): 7 s on 4 vCPUs (Intel Xeon).", "BoltzTraP2, band interpolation and search for valleys (23 atoms, 28 bands, 116 irreducible k-points): 2 s on 4 vCPUs (Intel Xeon).", "Together these used 15 vCPU-hours."]}}